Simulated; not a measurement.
{"formula": "CaAg3Zn", "space_group": "I4mm", "property": "orbital make-up of the electronic states", "method": {"name": "r²SCAN, with Löwdin's projections of the states", "program": "our DFT code", "known_error": "In our tests on 61 crystals, our DFT code and VASP agreed within 0.05 eV on a centre and 1 point on a share nine times in ten, but another choice of orbitals often changes a share by 10 to 60% of itself, and typically moves a centre by 0.1 eV, or by 0.3 for an early metal's d and 0.7 for a metal's p."}, "notes": ["Our DFT code projects the states on free atoms' orbitals, made orthogonal by Löwdin's method, and our own script averages over energy, so counts and shares are approximate.", "A shell's centre is the mean energy of the middle 80% of its filled states, over all its element's atoms, and its marks are the means around their 10% and 90% points. Its count includes its share of the bonds, so a formally empty shell has one too.", "In our tests against measurement (in arXiv:1505.05245 and arXiv:2007.11150), r²SCAN put the d states of Zn and Cd 1.6 to 3.2 eV too high.", "Energies are from the Fermi level, and states are counted down to −12 eV, or −17 for Zn 3d. A shell may have gaps between its marks, so its centre is a mean and needn't be a level. Weight in a distant band can pull a mark far out, and the centre too.", "Densities of states are of both spins, and are converged to about 5%, except beside narrow peaks and in dips. Those at the Fermi level are averaged over about 0.1 eV, so beside a steep edge they take in its tail.", "The empty d shell of Ca is projected on for the shares, and not for the counts.", "The d shell of Ca is wide enough to take in part of the neighbours' states, so its weight at the Fermi level can be too high."], "caution": "Some of these results are doubtful; see the notes after them.", "structure": {"cell": {"a": 4.176, "c": 11.923}, "sites": [["Ca", "2a", 0, 0, 0], ["Ag", "2a", 0, 0, 0.3976], ["Ag", "4b", 0, 0.5, 0.2418], ["Zn", "2a", 0, 0, 0.6091]], "relaxed_in": "r²SCAN", "starting_structure": "a calculated one from the Alexandria database"}, "values": {"filled_shells": {"Ag 4d": {"electrons_per_atom": 9.9, "centre_eV": -4.96, "lower_mark_eV": -6.0, "upper_mark_eV": -3.9}, "Zn 3d": {"electrons_per_atom": 10.0, "centre_eV": -7.57, "lower_mark_eV": -7.7, "upper_mark_eV": -7.0}}, "states_at_the_fermi_level_per_eV_per_atom": 0.39, "mean_states_per_eV_per_atom_in_ranges_from_the_fermi_level": {"−1.5 to 0 eV": 0.32, "−0.3 to 0 eV": 0.42, "0 to 0.3 eV": 0.38, "0 to 1.5 eV": 0.43}, "shares_at_the_fermi_level_percent": {"Ca 3d": 26, "Ag 4d": 6, "the rest": 68}, "states_at_the_fermi_level_per_eV_per_atom_of_its_element": {"Ca 3d": 0.49, "Ag 4d": 0.04, "Zn 3d": 0.006}}, "ground_state": {"method": "r²SCAN", "program": "our DFT code", "energy_above_hull_meV_per_atom": 65, "magnetic_order": "none"}, "notes_on_the_results": {"notes": ["Within 1.5 eV of the Fermi level the density of states, per eV and atom and averaged over about 0.1 eV, is highest (0.50) at the upper end of that range. Within 1.5 eV of the Fermi level it is lowest (0.21) at −0.85 eV.", "The rest of the states lies in shells that aren't named, such as most elements' outer s, or in no orbital, as between the atoms. At the Fermi level it is so large that the named shells are a poor description. Most metals' empty p shells aren't projected on, so their neighbours' counts and shares take in part of that weight."]}, "run_times": {"this_property": ["Our DFT code, r²SCAN single point with density of states, 2 runs (5 atoms, 9×9×9 k-mesh, 17×17×17 k-mesh for the density of states): 14 to 16 s each on 16 vCPUs (AMD EPYC).", "Of these, the runs added for the analysis of the shells (methods run: r²SCAN) used 4.3 vCPU-minutes.", "Of these, the runs added for the analysis of the Fermi level (methods run: r²SCAN) used 3.7 vCPU-minutes.", "A calculation may also rest on runs that weren't added for it."]}}